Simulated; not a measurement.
{"series": "exchange with a surface group, as the face changes (reaction: AsH₃(g) + CH₃* → AsH₂* + CH₄(g); crystal: GaAs; cover of the other sites: none; other atom's group: H; at a surface Ga atom)", "what_changes": "the face", "about": "These values are gathered from the members' own records, and the series may have further members that aren't given here. A pair of members is compared in the methods that have both. The methods disagree on it if two put it in opposite orders, each by more than any stated margin, and it's otherwise too close to tell if one is within that margin. Signs are counted likewise. A percentage is null where the mean size is within the margin. Agreement between methods doesn't show that they're right.", "quantities": [{"quantity": "the barrier from the lowest earlier minimum on the surface to the saddle, in eV", "methods_and_checks": ["Plane-wave PAW DFT on slabs in the DFT code, with no zero-point terms. A learned potential proposed the structures, r²SCAN+rVV10 converged them, and any other method is a single point on those. This sort of step hasn't been checked against measurements. Where 17 of our saddles' energies from the gas were set against experiments, mostly for small molecules on silicon and metals, r²SCAN+rVV10 was off by 0.38 eV on average (70% of their mean size), and too low in 16. On the same structures the error was 0.30 eV (55%) in rev-vdW-DF2, 0.28 eV (51%) in RPBE. RPBE has no dispersion term, so can put a state that dispersion binds, as it does a large adsorbed molecule, far too high. The methods' agreement is therefore also counted without it."], "members": [{"member": "(001)-c(4×4)α", "r²SCAN+rVV10": 1.37, "HSE06-D3(BJ)": 1.42, "rev-vdW-DF2": 1.33, "RPBE": 1.42}, {"member": "(110)", "r²SCAN+rVV10": 1.02, "HSE06-D3(BJ)": 1.06, "rev-vdW-DF2": 1.0, "RPBE": 1.1, "ωB97M-V": 1.27}, {"member": "(111)A-2×2", "r²SCAN+rVV10": 0.99, "HSE06-D3(BJ)": 1.02, "rev-vdW-DF2": 1.0, "RPBE": 1.11, "ωB97M-V": 1.25}], "agreement": {"margin": 0.03, "all methods but RPBE": {"on_each_member's_sign": {"agree": 3, "disagree": 0}, "on_each_pair's_order": {"agree": 2, "disagree": 0, "too_close_to_tell": 1}}, "all methods": {"on_each_member's_sign": {"agree": 3, "disagree": 0}, "on_each_pair's_order": {"agree": 2, "disagree": 0, "too_close_to_tell": 1}}, "HSE06-D3(BJ) against r²SCAN+rVV10": {"on_each_member's_sign": {"agree": 3, "disagree": 0}, "on_each_pair's_order": {"agree": 2, "disagree": 0, "too_close_to_tell": 1}, "mean_difference": 0.04, "mean_absolute_difference_as_percent_of_the_mean_size": 3.6, "mean_absolute_difference_in_changes_between_members_as_percent_of_their_mean_size": 5.3}, "rev-vdW-DF2 against r²SCAN+rVV10": {"on_each_member's_sign": {"agree": 3, "disagree": 0}, "on_each_pair's_order": {"agree": 2, "disagree": 0, "too_close_to_tell": 1}, "mean_difference": -0.0167, "mean_absolute_difference_as_percent_of_the_mean_size": 2.1, "mean_absolute_difference_in_changes_between_members_as_percent_of_their_mean_size": 13.2}, "ωB97M-V against r²SCAN+rVV10": {"on_each_member's_sign": {"agree": 2, "disagree": 0}, "on_each_pair's_order": {"agree": 0, "disagree": 0, "too_close_to_tell": 1}, "mean_difference": 0.255, "mean_absolute_difference_as_percent_of_the_mean_size": 25.4, "mean_absolute_difference_in_changes_between_members_as_percent_of_their_mean_size": 33.3}, "RPBE against r²SCAN+rVV10": {"on_each_member's_sign": {"agree": 3, "disagree": 0}, "on_each_pair's_order": {"agree": 2, "disagree": 0, "too_close_to_tell": 1}, "mean_difference": 0.0833, "mean_absolute_difference_as_percent_of_the_mean_size": 7.4, "mean_absolute_difference_in_changes_between_members_as_percent_of_their_mean_size": 18.4}}}, {"quantity": "the largest rise on the whole way from the reactants to the products, any desorption included, in eV", "methods_and_checks": ["Plane-wave PAW DFT on slabs in the DFT code, with no zero-point terms. A learned potential proposed the structures, r²SCAN+rVV10 converged them, and any other method is a single point on those. This sort of step hasn't been checked against measurements. Where 17 of our saddles' energies from the gas were set against experiments, mostly for small molecules on silicon and metals, r²SCAN+rVV10 was off by 0.38 eV on average (70% of their mean size), and too low in 16. On the same structures the error was 0.30 eV (55%) in rev-vdW-DF2, 0.28 eV (51%) in RPBE. RPBE has no dispersion term, so can put a state that dispersion binds, as it does a large adsorbed molecule, far too high. The methods' agreement is therefore also counted without it."], "members": [{"member": "(001)-c(4×4)α", "r²SCAN+rVV10": 1.37, "HSE06-D3(BJ)": 1.42, "rev-vdW-DF2": 1.33, "RPBE": 1.42}, {"member": "(110)", "r²SCAN+rVV10": 1.02, "HSE06-D3(BJ)": 1.06, "rev-vdW-DF2": 1.0, "RPBE": 1.1, "ωB97M-V": 1.27}, {"member": "(111)A-2×2", "r²SCAN+rVV10": 0.99, "HSE06-D3(BJ)": 1.02, "rev-vdW-DF2": 1.0, "RPBE": 1.11, "ωB97M-V": 1.25}], "agreement": {"margin": 0.03, "all methods but RPBE": {"on_each_member's_sign": {"agree": 3, "disagree": 0}, "on_each_pair's_order": {"agree": 2, "disagree": 0, "too_close_to_tell": 1}}, "all methods": {"on_each_member's_sign": {"agree": 3, "disagree": 0}, "on_each_pair's_order": {"agree": 2, "disagree": 0, "too_close_to_tell": 1}}, "HSE06-D3(BJ) against r²SCAN+rVV10": {"on_each_member's_sign": {"agree": 3, "disagree": 0}, "on_each_pair's_order": {"agree": 2, "disagree": 0, "too_close_to_tell": 1}, "mean_difference": 0.04, "mean_absolute_difference_as_percent_of_the_mean_size": 3.6, "mean_absolute_difference_in_changes_between_members_as_percent_of_their_mean_size": 5.3}, "rev-vdW-DF2 against r²SCAN+rVV10": {"on_each_member's_sign": {"agree": 3, "disagree": 0}, "on_each_pair's_order": {"agree": 2, "disagree": 0, "too_close_to_tell": 1}, "mean_difference": -0.0167, "mean_absolute_difference_as_percent_of_the_mean_size": 2.1, "mean_absolute_difference_in_changes_between_members_as_percent_of_their_mean_size": 13.2}, "ωB97M-V against r²SCAN+rVV10": {"on_each_member's_sign": {"agree": 2, "disagree": 0}, "on_each_pair's_order": {"agree": 0, "disagree": 0, "too_close_to_tell": 1}, "mean_difference": 0.255, "mean_absolute_difference_as_percent_of_the_mean_size": 25.4, "mean_absolute_difference_in_changes_between_members_as_percent_of_their_mean_size": 33.3}, "RPBE against r²SCAN+rVV10": {"on_each_member's_sign": {"agree": 3, "disagree": 0}, "on_each_pair's_order": {"agree": 2, "disagree": 0, "too_close_to_tell": 1}, "mean_difference": 0.0833, "mean_absolute_difference_as_percent_of_the_mean_size": 7.4, "mean_absolute_difference_in_changes_between_members_as_percent_of_their_mean_size": 18.4}}}, {"quantity": "the saddle's energy from the gas, in eV", "methods_and_checks": ["Plane-wave PAW DFT on slabs in the DFT code, with no zero-point terms. A learned potential proposed the structures, r²SCAN+rVV10 converged them, and any other method is a single point on those. This sort of step hasn't been checked against measurements. Where 17 of our saddles' energies from the gas were set against experiments, mostly for small molecules on silicon and metals, r²SCAN+rVV10 was off by 0.38 eV on average (70% of their mean size), and too low in 16. On the same structures the error was 0.30 eV (55%) in rev-vdW-DF2, 0.28 eV (51%) in RPBE. RPBE has no dispersion term, so can put a state that dispersion binds, as it does a large adsorbed molecule, far too high. The methods' agreement is therefore also counted without it."], "members": [{"member": "(001)-c(4×4)α", "r²SCAN+rVV10": 0.83, "HSE06-D3(BJ)": 0.71, "rev-vdW-DF2": 0.9, "RPBE": 1.4}, {"member": "(110)", "r²SCAN+rVV10": 0.31, "HSE06-D3(BJ)": 0.15, "rev-vdW-DF2": 0.47, "RPBE": 1.08, "ωB97M-V": 0.54}, {"member": "(111)A-2×2", "r²SCAN+rVV10": 0.49, "HSE06-D3(BJ)": 0.36, "rev-vdW-DF2": 0.61, "RPBE": 1.11, "ωB97M-V": 0.74}], "agreement": {"margin": 0.03, "all methods but RPBE": {"on_each_member's_sign": {"agree": 3, "disagree": 0}, "on_each_pair's_order": {"agree": 3, "disagree": 0}}, "all methods": {"on_each_member's_sign": {"agree": 3, "disagree": 0}, "on_each_pair's_order": {"agree": 2, "disagree": 0, "too_close_to_tell": 1}}, "HSE06-D3(BJ) against r²SCAN+rVV10": {"on_each_member's_sign": {"agree": 3, "disagree": 0}, "on_each_pair's_order": {"agree": 3, "disagree": 0}, "mean_difference": -0.137, "mean_absolute_difference_as_percent_of_the_mean_size": 25.2, "mean_absolute_difference_in_changes_between_members_as_percent_of_their_mean_size": 7.7}, "rev-vdW-DF2 against r²SCAN+rVV10": {"on_each_member's_sign": {"agree": 3, "disagree": 0}, "on_each_pair's_order": {"agree": 3, "disagree": 0}, "mean_difference": 0.117, "mean_absolute_difference_as_percent_of_the_mean_size": 21.5, "mean_absolute_difference_in_changes_between_members_as_percent_of_their_mean_size": 17.3}, "ωB97M-V against r²SCAN+rVV10": {"on_each_member's_sign": {"agree": 2, "disagree": 0}, "on_each_pair's_order": {"agree": 1, "disagree": 0}, "mean_difference": 0.24, "mean_absolute_difference_as_percent_of_the_mean_size": 60.0, "mean_absolute_difference_in_changes_between_members_as_percent_of_their_mean_size": 11.1}, "RPBE against r²SCAN+rVV10": {"on_each_member's_sign": {"agree": 3, "disagree": 0}, "on_each_pair's_order": {"agree": 2, "disagree": 0, "too_close_to_tell": 1}, "mean_difference": 0.653, "mean_absolute_difference_as_percent_of_the_mean_size": 120.2, "mean_absolute_difference_in_changes_between_members_as_percent_of_their_mean_size": 38.5}}}, {"quantity": "the adsorption energy, in eV", "methods_and_checks": ["Plane-wave PAW DFT on slabs in the DFT code, with no zero-point terms. A learned potential proposed the structures, r²SCAN+rVV10 converged them, and any other method is a single point on those. This sort of step hasn't been checked against measurements. Where 17 of our saddles' energies from the gas were set against experiments, mostly for small molecules on silicon and metals, r²SCAN+rVV10 was off by 0.38 eV on average (70% of their mean size), and too low in 16. On the same structures the error was 0.30 eV (55%) in rev-vdW-DF2, 0.28 eV (51%) in RPBE. RPBE has no dispersion term, so can put a state that dispersion binds, as it does a large adsorbed molecule, far too high. The methods' agreement is therefore also counted without it."], "members": [{"member": "(001)-c(4×4)α", "r²SCAN+rVV10": -0.54, "HSE06-D3(BJ)": -0.7, "rev-vdW-DF2": -0.43, "RPBE": -0.02}, {"member": "(110)", "r²SCAN+rVV10": -0.71, "HSE06-D3(BJ)": -0.9, "rev-vdW-DF2": -0.53, "RPBE": -0.02, "ωB97M-V": -0.73}, {"member": "(111)A-2×2", "r²SCAN+rVV10": -0.51, "HSE06-D3(BJ)": -0.66, "rev-vdW-DF2": -0.38, "RPBE": 0.0, "ωB97M-V": -0.5}], "agreement": {"margin": 0.03, "all methods but RPBE": {"on_each_member's_sign": {"agree": 3, "disagree": 0}, "on_each_pair's_order": {"agree": 2, "disagree": 0, "too_close_to_tell": 1}}, "all methods": {"on_each_member's_sign": {"agree": 0, "disagree": 0, "too_close_to_tell": 3}, "on_each_pair's_order": {"agree": 0, "disagree": 0, "too_close_to_tell": 3}}, "HSE06-D3(BJ) against r²SCAN+rVV10": {"on_each_member's_sign": {"agree": 3, "disagree": 0}, "on_each_pair's_order": {"agree": 2, "disagree": 0, "too_close_to_tell": 1}, "mean_difference": -0.167, "mean_absolute_difference_as_percent_of_the_mean_size": 28.4, "mean_absolute_difference_in_changes_between_members_as_percent_of_their_mean_size": 20.0}, "rev-vdW-DF2 against r²SCAN+rVV10": {"on_each_member's_sign": {"agree": 3, "disagree": 0}, "on_each_pair's_order": {"agree": 2, "disagree": 0, "too_close_to_tell": 1}, "mean_difference": 0.14, "mean_absolute_difference_as_percent_of_the_mean_size": 23.9, "mean_absolute_difference_in_changes_between_members_as_percent_of_their_mean_size": 35.0}, "ωB97M-V against r²SCAN+rVV10": {"on_each_member's_sign": {"agree": 2, "disagree": 0}, "on_each_pair's_order": {"agree": 1, "disagree": 0}, "mean_difference": -0.005, "mean_absolute_difference_as_percent_of_the_mean_size": 2.5, "mean_absolute_difference_in_changes_between_members_as_percent_of_their_mean_size": 15.0}, "RPBE against r²SCAN+rVV10": {"on_each_member's_sign": {"agree": 0, "disagree": 0, "too_close_to_tell": 3}, "on_each_pair's_order": {"agree": 0, "disagree": 0, "too_close_to_tell": 3}, "mean_difference": 0.573, "mean_absolute_difference_as_percent_of_the_mean_size": 97.7, "mean_absolute_difference_in_changes_between_members_as_percent_of_their_mean_size": 90.0}}}, {"quantity": "the reaction energy, in eV", "methods_and_checks": ["Plane-wave PAW DFT on slabs in the DFT code, with no zero-point terms. A learned potential proposed the structures, r²SCAN+rVV10 converged them, and any other method is a single point on those. This sort of step hasn't been checked against measurements. Where 17 of our saddles' energies from the gas were set against experiments, mostly for small molecules on silicon and metals, r²SCAN+rVV10 was off by 0.38 eV on average (70% of their mean size), and too low in 16. On the same structures the error was 0.30 eV (55%) in rev-vdW-DF2, 0.28 eV (51%) in RPBE. RPBE has no dispersion term, so can put a state that dispersion binds, as it does a large adsorbed molecule, far too high. The methods' agreement is therefore also counted without it."], "members": [{"member": "(001)-c(4×4)α", "r²SCAN+rVV10": -0.89, "HSE06-D3(BJ)": -0.99, "rev-vdW-DF2": -0.88, "RPBE": -0.84}, {"member": "(110)", "r²SCAN+rVV10": -0.91, "HSE06-D3(BJ)": -1.02, "rev-vdW-DF2": -0.9, "RPBE": -0.84, "ωB97M-V": -0.87}, {"member": "(111)A-2×2", "r²SCAN+rVV10": -0.94, "HSE06-D3(BJ)": -1.05, "rev-vdW-DF2": -0.92, "RPBE": -0.89, "ωB97M-V": -0.9}], "agreement": {"margin": 0.03, "all methods but RPBE": {"on_each_member's_sign": {"agree": 3, "disagree": 0}, "on_each_pair's_order": {"agree": 1, "disagree": 0, "too_close_to_tell": 2}}, "all methods": {"on_each_member's_sign": {"agree": 3, "disagree": 0}, "on_each_pair's_order": {"agree": 1, "disagree": 0, "too_close_to_tell": 2}}, "HSE06-D3(BJ) against r²SCAN+rVV10": {"on_each_member's_sign": {"agree": 3, "disagree": 0}, "on_each_pair's_order": {"agree": 1, "disagree": 0, "too_close_to_tell": 2}, "mean_difference": -0.107, "mean_absolute_difference_as_percent_of_the_mean_size": 11.7, "mean_absolute_difference_in_changes_between_members_as_percent_of_their_mean_size": 20.0}, "rev-vdW-DF2 against r²SCAN+rVV10": {"on_each_member's_sign": {"agree": 3, "disagree": 0}, "on_each_pair's_order": {"agree": 1, "disagree": 0, "too_close_to_tell": 2}, "mean_difference": 0.0133, "mean_absolute_difference_as_percent_of_the_mean_size": 1.5, "mean_absolute_difference_in_changes_between_members_as_percent_of_their_mean_size": 20.0}, "ωB97M-V against r²SCAN+rVV10": {"on_each_member's_sign": {"agree": 2, "disagree": 0}, "on_each_pair's_order": {"agree": 0, "disagree": 0, "too_close_to_tell": 1}, "mean_difference": 0.04, "mean_absolute_difference_as_percent_of_the_mean_size": 4.3, "mean_absolute_difference_in_changes_between_members_as_percent_of_their_mean_size": null}, "RPBE against r²SCAN+rVV10": {"on_each_member's_sign": {"agree": 3, "disagree": 0}, "on_each_pair's_order": {"agree": 1, "disagree": 0, "too_close_to_tell": 2}, "mean_difference": 0.0567, "mean_absolute_difference_as_percent_of_the_mean_size": 6.2, "mean_absolute_difference_in_changes_between_members_as_percent_of_their_mean_size": 40.0}}}]}